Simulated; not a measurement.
{"formula": "NiPd6Pt2", "space_group": "C2/m", "property": "electric field gradients and quadrupole couplings", "method": {"name": "r²SCAN", "program": "our DFT code", "known_error": "These runs use our DFT code's usual PAW data, as the ground state did."}, "notes": ["The gradients are for atoms at rest. Vzz is the tensor's principal value of largest size. A coupling is the size of eQVzz/h, for the isotope's tabulated quadrupole moment Q (Stone, IAEA, INDC(NDS)-0833, 2021). A site's number counts its element's sites in the structure's order.", "Spin–orbit coupling is left out, which can move the gradients at and beside Pt. In our tests it moved some heavy elements' by next to nothing, and Bi's in Bi₂Se₃ by over half.", "We haven't compared a gradient at Pt with measurement, so the known error doesn't cover it.", "The gradients are those of the magnetic state, whose order, uneven filling of the orbitals or slight distortion can give a site a gradient or an asymmetry that the structure's symmetry forbids. Where it makes a site's atoms differ, the largest is given. An NQR line leaves out the hyperfine field of that order, which would split it.", "The remaining notes are on the crystal's structure and ground state.", "r²SCAN can give a metal moments that are too large, or that the real one lacks, and can choose the wrong order."], "caution": "Some of these results are doubtful; see the notes after them.", "values": {"sites": {"Ni": {"Vzz_1e21_V_per_m2": 2.56, "asymmetry": 0.27, "isotope": "61Ni", "quadrupole_coupling_size_MHz": 10.0, "highest_NQR_line_MHz": 5.08}, "Pd1": {"Vzz_1e21_V_per_m2": -1.35, "asymmetry": 0.05, "isotope": "105Pd", "quadrupole_coupling_size_MHz": 21.6, "highest_NQR_line_MHz": 6.48}, "Pd2": {"Vzz_1e21_V_per_m2": 0.47, "asymmetry": 0.8, "isotope": "105Pd", "quadrupole_coupling_size_MHz": 7.44, "highest_NQR_line_MHz": 2.03}, "Pd3": {"Vzz_1e21_V_per_m2": -0.78, "asymmetry": 0.44, "isotope": "105Pd", "quadrupole_coupling_size_MHz": 12.5, "highest_NQR_line_MHz": 3.63}, "Pt": {"Vzz_1e21_V_per_m2": -2.78, "asymmetry": 0.65, "Vzz_axis": "at 85° to its shortest bond (to Pt)"}}}, "structure": {"cell": {"a": 8.639, "b": 3.898, "c": 8.242, "beta": 108.14}, "sites": [["Ni", "2a", 0, 0, 0], ["Pd", "4i", 0.0039, 0, 0.6725], ["Pd", "4i", 0.3273, 0, 0.1072], ["Pd", "4i", 0.3413, 0, 0.7858], ["Pt", "4i", 0.333, 0, 0.4459]], "relaxed_in": "r²SCAN", "starting_structure": "a calculated one from the Alexandria database"}, "ground_state": {"method": "r²SCAN", "program": "our DFT code", "energy_above_hull_meV_per_atom": 40, "magnetic_order": "ferromagnetic"}, "notes_on_the_results": {"notes": ["The gradient at Pd1, Pd2, Pd3 and Pt is what is left of large parts that cancel. In our repeats of gradients over 0.3 × 10²¹ V/m² that passed our other checks, our DFT code's and VASP's sizes differed by over a quarter at 3 of 36 sites of Pd.", "The gradient at Ni is less sure than the known error says. In our repeats of gradients over 0.3 × 10²¹ V/m² that passed our other checks, our DFT code's and VASP's sizes differed by over a quarter at 17 of 48 sites of Ni, against 4% of the sites of most other elements.", "At Ni, Pd1, Pd2 and Pd3, a coarser mesh of k-points may change the gradient by up to a quarter, or by 0.04 × 10²¹ V/m² where it is small.", "Where the asymmetry is near 1, Vzz's sign and axis say little."]}, "run_times": {"this_property": ["Our DFT code, r²SCAN single point with electric field gradients (9 atoms, 3,456 k-points, spin-polarised): 12 min on 16 vCPUs (Intel Xeon).", "Our DFT code, r²SCAN single point with electric field gradients on a coarser k-mesh as a check (9 atoms, 1,512 k-points, spin-polarised): 1.9 min on 16 vCPUs (Intel Xeon).", "Together these used 3.8 vCPU-hours."]}}